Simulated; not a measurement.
{"material": "perovskite KNbO₃, stress-free", "wanted": "its permittivity, soft modes and gap, as a capacitor's dielectric", "series": ["perovskite KMO₃, stress-free: M changes", "perovskite ANbO₃, stress-free: A changes"], "method": "Plane-wave PAW DFT in VASP 6.6.1 (a patched build, r10), at 0 K and without spin, in a neutral periodic cell, K₄Nb₄O₁₂. It has a cutoff of 600 eV, mostly the GW potentials, a correction for Pulay stress, and 16 k-points, moved a quarter of a step off Γ. The learned potential PET-MAD searched for distortions from 34 shaken starts, and PBEsol relaxed its lowest 3 minima and went on from the lowest. Each functional relaxed the atoms and the lattice itself, and went on downhill wherever a vibration at Γ was unstable, alone or with a strain, whose stiffness was taken from the learned potential. So only distortions with this cell's period were tried. PBEsol then relaxed the cell again from the forms into which a field of 1 MV/cm, in any functional, had switched it while storing under a quarter of its work. The forms that the field gave in the LDA were also relaxed in their own functional. None ended in another form of this phase that was clearly lower. Force constants are by central differences: along all 57 directions in PBEsol, and along the soft and polar ones (11 in r²SCAN+rVV10 and 11 in the LDA) in the others, with PBEsol's between the rest. Optical permittivities and Born charges are by perturbation theory, which VASP doesn't have for meta-GGAs. So each permittivity that is labelled r²SCAN+rVV10 has that functional's structure and forces, but PBEsol's optical part and Born charges on that structure. For fields of 1 MV/cm, the atoms are relaxed at fixed strain under the field's forces on their zero-field Born charges, with the symmetry that the field leaves. Gaps are on a finer mesh through Γ. A hybrid's is for the r²SCAN+rVV10 structure, as PBEsol's gap there plus the hybrid's change from it on a coarse mesh. The dielectric-dependent hybrid is PBE0 with its share of exact exchange set to 1 over PBEsol's mean optical permittivity there. G₀W₀'s gap is likewise PBEsol's plus its change, from PBEsol's orbitals in the primitive cell, with full-frequency screening and the basis extrapolated from cutoffs of 250 and 400 eV.", "definitions": "Permittivities are relative and at fixed strain, for one domain with classical ions at 0 K, and have no part from moving walls, hopping defects or carriers. a, b and c are the conventional axes of the ideal perovskite structure, as this cell deforms them. Where it shears them, values along a, b and c are along the three perpendicular directions that lie nearest to them. A mean is a third of the trace. A numerical range is for every force constant being 0.1 eV/Å² stiffer or softer, and a permittivity is given as over a value where a direction that carries a dipole is too flat to resolve. The permittivity between two fields is the change in electric displacement over the change in field, each applied to the relaxed cell. An axis's soft mode is the lowest transverse vibration that gives at least a tenth of the ions' permittivity along it, or else the one that gives most. Where several give about a tenth, a slight change in the forces can change which that is. A negative frequency is an imaginary one. A polar distortion is one that allows a polarisation which the ions on their ideal sites wouldn't, and may be only a dopant's off-centring. Shifts are from the nearest ideal sites, less the anions' mean shift. Their polarisation has no part from the electrons, and includes that of the atoms that move around a dopant or vacancy, which isn't ferroelectricity. Space groups hold within 0.012 Å, and coordinations are Hoppe's effective ones. A cell's framework is the bonds of the cations on Nb's sites, up to 1.3 times each one's mean length. The cell counts as its phase while it keeps most of the ideal framework's bonds, gains few others, and keeps roughly its shape, so it may be tilted, distorted, or rebuilt around a dopant.", "known_errors": ["Against measurements, where the first method is judged by marks that were set beforehand. In these checks alone, a cell with any polar distortion counts as having a 1/ε of 0, since none of the measured crystals is ferroelectric.", "1/ε of titanates and KTaO₃ at room temperature, in r²SCAN+rVV10, PBEsol and the LDA: 5 values are off by a mean 46%, 61% and 32%, or with signs −43%, −61% and −12% (mark 20%). That misses. Scored again afterwards, with each polar cell's own permittivity: 5 values are off by a mean 36%, 42% and 32%, or with signs −33%, −41% and −12%.", "1/ε of rutile, titanates and BaZrO₃ under 50 K, in r²SCAN+rVV10, PBEsol and the LDA: 6 values are off by a mean 32%, 49% and 31%, or with signs −27%, −49% and −2.7% (mark 20%). That misses.", "1/ε between undoped oxides or their axes, in r²SCAN+rVV10, PBEsol and the LDA: 20 changes are off by 23%, 24% and 26% of their mean size (mark 50%); the sign is right in 20, 20 and 20 of 20 (mark 80%). That passes. Scored again afterwards, with each polar cell's own permittivity: 20 changes are off by 24%, 26% and 26% of their mean size; the sign is right in 20, 19 and 20 of 20.", "Whether a crystal, alloy or strained film is ferroelectric when cold, in r²SCAN+rVV10, PBEsol and the LDA: it's right in 17, 15 and 17 of 19 (mark 80%). That passes.", "SrTiO₃'s permittivity between ±1 MV/cm at room temperature, from a fit that is probably extrapolated, and which of two directions in rutile a field lowers more, in r²SCAN+rVV10, PBEsol and the LDA: 1 value is off by 39%, 54% and 17%, or with signs 39%, 54% and 17% (mark 30%); the sign is right in 1, 1 and 1 of 1 (mark 100%). That misses.", "Undoped oxides' soft modes at room temperature, in r²SCAN+rVV10, PBEsol and the LDA: 11 values are off by a mean 17%, 27% and 15%, or with signs −14%, −27% and −9% (mark 15%). That misses.", "Undoped oxides' lattice constants at room temperature, in r²SCAN+rVV10, PBEsol and the LDA: 12 values are off by a mean 0.2%, 0.3% and 1.2%, or with signs −0.2%, −0.3% and −1.2% (mark 0.5%). That passes.", "Undoped oxides' optical permittivity, which for the first method is PBEsol's on its structure, in r²SCAN+rVV10, PBEsol and the LDA: 7 values are off by a mean 15%, 16% and 15%, or with signs 15%, 16% and 15% (mark 10%). That misses.", "Undoped oxides' gaps, mostly optical ones, in HSE06, the dielectric-dependent hybrid, r²SCAN+rVV10, PBEsol and the LDA: 18 values are off by a mean 8%, 6%, 29%, 42% and 40%, or with signs −2.6%, 3.0%, −29%, −42% and −40% (mark 10%); 11 changes are off by 38%, 20%, 38%, 48% and 43% of their mean size (mark 50%); the sign is right in 10, 11, 10, 9 and 10 of 11 (mark 80%). That passes.", "A ferroelectric cell's permittivity is that of one frozen domain. So a dopant or strain that makes it more polar can lower it here, and yet raise it at room temperature, by bringing the Curie point nearer. No such permittivity has a check against measurements.", "A finer k-mesh moved a soft mode's force constant by up to 0.1 eV/Å² in rutile, anatase and SrTiO₃, which is about 3% of a permittivity of 100, and 30% of one of 1,000. Equivalent axes can differ by as much. Four cases were repeated whole on finer meshes, which moved their gaps by under 1%.", "In the first 63 repeats in Quantum ESPRESSO, with other potentials, PBEsol's 1/ε differed by a median 3%. Soft crystals differed more: KTaO₃'s permittivity was about 330 here and 2,500 there, and BaO's 109 and 75.", "The learned potential slightly favours polar forms. Of the first 135 cells that were searched again from another seed, two ended lower, by 1 and 4 meV per formula unit. "], "doubts": ["Some of these results are doubtful; see the notes after them."], "static_permittivity_along_a_b_c": {"r²SCAN+rVV10": [42.1, 42.1, 42.1], "PBEsol": [45.4, 45.4, 45.4], "LDA": [78.4, 78.4, 78.4]}, "mean_static_permittivity": {"r²SCAN+rVV10": 42.1, "PBEsol": 45.4, "LDA": 78.4}, "principal_static_permittivities": {"r²SCAN+rVV10": [28.0, 49.1, 49.1], "PBEsol": [30.9, 52.7, 52.7], "LDA": [52.0, 91.7, 91.7]}, "optical_permittivity_along_a_b_c": {"PBEsol on the r²SCAN+rVV10 structure": [5.52, 5.52, 5.52], "PBEsol": [5.56, 5.56, 5.56], "LDA": [5.85, 5.85, 5.85]}, "along b (the most polarisable axis in PBEsol)": {"static_permittivity's_numerical_range": {"r²SCAN+rVV10": [41.5, 42.7], "PBEsol": [44.7, 46.2], "LDA": [76.4, 80.6]}, "permittivity_between_fields_of_±1_MV_per_cm": {"r²SCAN+rVV10": 44.7, "PBEsol": 49.9, "LDA": 265}, "polarisation_gained_in_each_field_uC_per_cm2": {"r²SCAN+rVV10": [3.2, 4.55], "PBEsol": [3.45, 5.21], "LDA": [5.24, 41.55]}, "energy_stored_in_each_field_J_per_cm3": {"r²SCAN+rVV10": [1.53, 2.45], "PBEsol": [1.65, 2.87], "LDA": [2.37, 1.02]}}, "soft_mode_along_a_b_c_per_cm": {"r²SCAN+rVV10": [210, 210, 210], "PBEsol": [203, 203, 203], "LDA": [155, 155, 155]}, "its_share_of_the_ions'_permittivity": {"r²SCAN+rVV10": [0.72, 0.72, 0.72], "PBEsol": [0.72, 0.72, 0.72], "LDA": [0.74, 0.74, 0.74]}, "the_cell's_lowest_and_highest_optical_vibration_per_cm": {"PBEsol": [109, 888]}, "gap_eV": {"r²SCAN+rVV10": 2.61, "PBEsol": 2.15, "LDA": 1.92, "HSE06": 3.57, "dielectric-dependent hybrid": 3.73, "G₀W₀": 3.87}, "dielectric-dependent_hybrid's_share_of_exact_exchange": 0.181, "space_group": {"r²SCAN+rVV10": "R3m, with a polar distortion", "PBEsol": "R3m, with a polar distortion", "LDA": "R3m, with a polar distortion"}, "a_b_c_A": {"r²SCAN+rVV10": [4.007, 4.007, 4.006], "PBEsol": [4.005, 4.005, 4.005], "LDA": [3.964, 3.964, 3.965]}, "angles_deg": {"r²SCAN+rVV10": [89.9, 90.1, 90.1], "PBEsol": [89.9, 90.1, 90.1], "LDA": [89.9, 90.1, 90.1]}, "volume_per_formula_unit_A3": {"r²SCAN+rVV10": 64.34, "PBEsol": 64.23, "LDA": 62.29}, "mean_polar_shift_of_Nb_along_a_b_c_A": {"r²SCAN+rVV10": [-0.107, 0.107, 0.106], "PBEsol": [-0.103, 0.103, 0.103], "LDA": [-0.078, 0.078, 0.08]}, "polarisation_of_the_ions'_shifts_by_formal_charges_uC_per_cm2": {"r²SCAN+rVV10": 25.5, "PBEsol": 24.9, "LDA": 19.8}, "mean_angle_at_the_anions_that_join_octahedra_deg": {"r²SCAN+rVV10": 171.6, "PBEsol": 171.8, "LDA": 173.4}, "what_explains_them_in_r²SCAN+rVV10": {"by_element": {"K": {"mean_bond_A": 2.828, "shortest_bond_A": 2.755, "coordination": 11.8, "largest_shift_A": 0.1, "mean_PBEsol_born_charge_along_a_b_c_e": [1.16, 1.16, 1.16]}, "Nb": {"mean_bond_A": 1.969, "shortest_bond_A": 1.898, "coordination": 5.4, "largest_shift_A": 0.18, "mean_PBEsol_born_charge_along_a_b_c_e": [7.98, 7.98, 7.98]}, "O": {"largest_shift_A": 0.01, "mean_PBEsol_born_charge_along_a_b_c_e": [-3.05, -3.05, -3.05]}}, "framework's_bonds": {"ideal": 24, "lost": 0, "new": 0}, "valence_edge": {"over_the_mean_potential_at_the_oxygen_cores_eV": 122.28, "elements'_shares": {"O": 1.0}}, "conduction_edge": {"over_the_mean_potential_at_the_oxygen_cores_eV": 124.89, "elements'_shares": {"Nb": 0.84, "O": 0.15}}}, "r²SCAN+rVV10_structure": {"cell_A": [[4.003, 4.003, 0.0], [4.012, -4.012, -0.009], [0.008, -0.008, -8.013]], "fractional_positions": {"K": "0.0000 0.9933 0.4967; 0.0000 0.9933 0.9967; 0.5000 0.4933 0.4967; 0.5000 0.4933 0.9967", "Nb": "0.0000 0.4817 0.7410; 0.0000 0.4817 0.2410; 0.5000 0.9817 0.7410; 0.5000 0.9817 0.2410", "O": "0.0000 0.5078 0.5047; 0.0000 0.5078 0.0047; 0.2491 0.2586 0.7538; 0.5000 0.0078 0.5047; 0.2491 0.2586 0.2538; 0.5000 0.0078 0.0047; 0.2509 0.7586 0.7538; 0.2509 0.7586 0.2538; 0.7509 0.2586 0.7538; 0.7491 0.7586 0.7538; 0.7509 0.2586 0.2538; 0.7491 0.7586 0.2538"}}, "notes_on_the_results": {"doubts": ["In the LDA a field of 1 MV/cm seems to switch the cell to another polarisation or form, so the permittivity between the fields includes that jump, and may not be reversible.", "In r²SCAN+rVV10, PBEsol and the LDA the cell is polar, so its permittivity may be a frozen ferroelectric's, and far from that at room temperature."]}, "run_times": ["a search with the learned potential PET-MAD, 4 runs (10 to 20 atoms): 36 to 110 s each on 16 vCPUs (AMD EPYC, Intel Xeon).", "PBEsol relaxation in VASP, 15 runs (10 to 20 atoms): 52 to 534 s each on 16 vCPUs (AMD EPYC, Intel Xeon).", "PBEsol forces on displaced atoms in VASP, 2 runs (20 atoms): 677 to 854 s each on 16 vCPUs (AMD EPYC).", "r²SCAN+rVV10 relaxation in VASP, 5 runs (10 to 20 atoms): 334 to 1,376 s each on 16 vCPUs (AMD EPYC, Intel Xeon).", "PBEsol permittivity and Born charges by perturbation theory in VASP, 2 runs (20 atoms): 588 to 769 s each on 16 vCPUs (AMD EPYC).", "r²SCAN+rVV10 forces on displaced atoms in VASP, 2 runs (20 atoms): 807 to 906 s each on 16 vCPUs (AMD EPYC).", "r²SCAN+rVV10 relaxation under constant forces in VASP, 2 runs (20 atoms): 735 to 1,046 s each on 16 vCPUs (AMD EPYC).", "PBEsol relaxation under constant forces in VASP, 2 runs (20 atoms): 197 to 232 s each on 16 vCPUs (AMD EPYC).", "LDA relaxation in VASP, 6 runs (10 to 20 atoms): 59 to 500 s each on 16 vCPUs (AMD EPYC, Intel Xeon).", "LDA forces on displaced atoms in VASP (20 atoms): 559 s on 16 vCPUs (AMD EPYC).", "LDA permittivity and Born charges by perturbation theory in VASP (20 atoms): 540 s on 16 vCPUs (AMD EPYC).", "LDA relaxation under constant forces in VASP, 2 runs (20 atoms): 206 to 483 s each on 16 vCPUs (AMD EPYC).", "r²SCAN+rVV10 levels on a fine mesh in VASP (20 atoms): 361 s on 16 vCPUs (AMD EPYC).", "PBEsol levels on a fine mesh in VASP, 5 runs (10 to 20 atoms): 77 to 314 s each on 16 vCPUs (AMD EPYC).", "LDA levels on a fine mesh in VASP (20 atoms): 209 s on 16 vCPUs (AMD EPYC).", "HSE06 single point in VASP, 4 runs (10 to 20 atoms): 338 to 614 s each on 32 vCPUs (AMD EPYC, Intel Xeon).", "dielectric-dependent hybrid single point in VASP (20 atoms): 259 s on 32 vCPUs (Intel Xeon).", "PBEsol levels corrected by G₀W₀ in VASP (5 atoms): 753 s on 32 vCPUs (AMD EPYC)."]}